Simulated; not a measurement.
{"fragment": "CH3CH(CH3)O", "formula": "C3H7O", "face": "Co(0001)", "about": "Part of a network of reactions for the thermal atomic layer deposition of Co on itself. The slab was cut from the crystal at rev-vdW-DF2's lattice (a = 2.478, c = 4.003 Å), and is 6.0 Å thick, with its lowest 50% of atoms held. It's a magnet in rev-vdW-DF2, with up to 1.7 μB on an atom, and the learned potentials that proposed its structures take no spin. In rev-vdW-DF2's tests of this slab with Cl, CO and an adatom, a finer k-mesh than the energies' moved an energy of adsorption by up to 0.02 eV (1.2%), a wider cell (where the site was the same) by 0.01 eV (0.7%), and more held layers by 0.02 eV (0.9%), where the percentages are of those energies' mean size. r²SCAN+rVV10 makes the clean slab a stronger magnet than rev-vdW-DF2 does (1.80 μB an atom against 1.67), and can stand apart on it: counted from CH₄ and H₂, it puts a C atom 0.67 eV higher, against at most 0.13 on the pure metals without spin.", "method": "Plane-wave PAW DFT. rev-vdW-DF2 made the structures and vibrations, from starts that learned potentials proposed, and r²SCAN+rVV10, optB88-vdW and RPBE are single points on those structures. optB88-vdW is close kin to rev-vdW-DF2, so their agreement shows little, and RPBE has no dispersion, so it binds large fragments too weakly. A star marks what is adsorbed. Each fragment is alone in its cell on a clean face, where a film that grows is crowded and rough. Energies are electronic, with no zero-point energy unless they say so. The slab is Co64, with its lowest 32 atoms held, in a cell of 0.85 nm² by 22.5 Å, with a dipole correction. Its k-mesh is 2×2 shifted for structures and 3×3 shifted for energies, which are extrapolated from a Gaussian smearing of 0.2 eV. Each energy had a search for lower electronic states. rev-vdW-DF2's also tested for a magnet, and the other methods have spin only where it found one. Free molecules and solids were relaxed in rev-vdW-DF2 too, in cells and meshes of their own, and each method has one cutoff for them and the slab. Atoms count as bonded within 1.22 times the sum of their covalent radii plus 0.1 Å, and hollows of different stacking aren't told apart. Wavenumbers are with the slab held still, so by the reduced mass the stretch of a bond to one of its atoms is too low, by up to about half where that atom is much the lighter.", "search": "The learned potential PET-MAD relaxed 112 starts, which were made by docking it at random sites. It then tried 64 changes to the lowest. Another learned potential relaxed 144 more starts. DFT relaxed 5 of the proposed structures.", "known_errors": ["Against 9 binding energies of H, O and small molecules on Ru, Rh and Ir, derived from measurements, the mean absolute error was 0.33 eV (29% of the mean size) in rev-vdW-DF2, 0.49 (43%) in r²SCAN+rVV10, 0.33 (29%) in optB88-vdW and 0.29 (25%) in RPBE. In rev-vdW-DF2, all of them were too strong. RPBE's error is mostly that of NH₃ and two alkanes, which it binds too weakly or not at all. In rev-vdW-DF2, 7 differences between them of over 0.2 eV (0.61 on average) were 25% off, and 100% had the right sign. So rev-vdW-DF2 missed our pass mark (0.2 eV and 25%, with differences under 50% off and 85% right in sign). Trends between faces are barely tested. No measured case had a halogen, a precursor or a large ligand, or was on Mo or a compound.", "A random 75 early fragments were searched again, about three times as hard and from another seed. In rev-vdW-DF2 that found a state over 0.1 eV lower (3% of a mean formation energy) in 6 of them, by at most 0.8 eV. The larger ones among them had had about 50 to 65 starts on PET-MAD, where later ones have 112."], "first_starts_that_became_something_else_on_PET-MAD": {"CH3CH(CH)O* + 2 H*": 4, "CH3CO* + CH3* + H*": 2, "CH3CHO* + CH3*": 1, "CH3CH(CH2)O* + H*": 1}, "formation_energy_eV": {"reaction": "3 CH4(g) + H2O(g) → CH3CH(CH3)O* + 3.5 H2(g)", "rev-vdW-DF2": 1.09, "r²SCAN+rVV10": 1.03, "optB88-vdW": 0.97, "RPBE": 2.54, "range": "1.57 eV, 112% of their mean size (0.12 eV without RPBE)", "signs": "agree"}, "in_rev-vdW-DF2": {"bonded": "O to 3 Co", "bonds_to_the_slab_Å": {"O11–Co(s)": [1.98, 1.98, 1.98]}, "own_bonds_Å": {"C1–C5": 1.52, "C5–C7": 1.52, "C5–O11": 1.46}, "bader_charge_e": -0.54, "bader_charges_e": {"C1": 0.02, "C5": 0.45, "C7": 0.02, "O11": -1.07}, "work_function_eV": {"clean": 5.21, "with_it": 4.35}, "d_band_centre_of_the_bonded_atoms_when_clean_eV": -1.39, "moment_of_the_cell_μB": {"clean": 106.89, "with_it": 106.93}, "largest_move_of_a_slab_atom_Å": 0.09, "wavenumbers_cm-1": "44 60 77 195 206 225 244 309 390 481 515 798 889 905 916 1072 1121 1148 1295 1314 1346 1361 1421 1423 1433 1446 2918 2927 2931 2995 2998 3008 3014", "poses_and_their_eV_above_it_on_the_structures_mesh": [["O to 3 Co", 0.0], ["O to 3 Co", 0.07]], "structure_Å": "C1 0.00 0.00 3.34; H2 -0.07 -0.01 4.44; H3 0.91 -0.55 3.04; H4 -0.87 -0.53 2.93; C5 0.05 1.43 2.84; H6 -0.88 1.96 3.10; C7 1.26 2.20 3.34; H8 1.23 2.27 4.44; H9 1.27 3.22 2.93; H10 2.19 1.70 3.04; O11 0.08 1.42 1.37; Co(s) -1.21 0.68 0.06; Co(s) 1.37 0.67 0.07; Co(s) 0.07 2.90 0.06"}, "run_times": ["a search for a fragment's poses with the learned potential PET-MAD (75 atoms): 492 s on 16 vCPUs (AMD EPYC).", "relaxations with a learned potential, and not DFT (75 atoms): 22 s on one shared H100.", "rev-vdW-DF2 relaxation of a slab, 6 runs (64 to 75 atoms): 82 to 1,019 s each on 16 vCPUs (AMD EPYC, Intel Xeon).", "rev-vdW-DF2 single point on a slab, with a search for lower electronic states, 3 runs (64 to 75 atoms): 138 to 482 s each on 16 vCPUs (Intel Xeon).", "r²SCAN+rVV10 single point on a slab, with a search for lower electronic states, 2 runs (64 to 75 atoms): 241 to 1,245 s each on 16 vCPUs (AMD EPYC, Intel Xeon).", "optB88-vdW single point on a slab, with a search for lower electronic states, 2 runs (64 to 75 atoms): 193 to 277 s each on 16 vCPUs (AMD EPYC, Intel Xeon).", "RPBE single point on a slab, with a search for lower electronic states, 2 runs (64 to 75 atoms): 124 to 162 s each on 16 vCPUs (AMD EPYC, Intel Xeon).", "rev-vdW-DF2 force constants of an adsorbate by finite differences in the DFT code, 2 runs (75 atoms): 1,017 to 1,797 s each on 16 vCPUs (AMD EPYC, Intel Xeon)."]}